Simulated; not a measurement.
{"subject": "A step of wet etching: the Si–O bond of Si(C₂H₅)(CH₃)₂–OSiH₃, attacked in water by HF, with 3 further water molecules", "context": "The cluster is a free molecule that stands for one site of a silylated oxide or low-k film, with no lattice to hold it. The etchant is met in dilute HF. Clusters and etchants are crossed systematically, so this needn't be a workable etch, and one step's rate isn't a film's etch rate.", "cluster_smiles": "CC[Si:1](C)(C)[O:2][SiH3]", "etchant_smiles": "[FH:3]", "numbered_atoms": "1 is the centre, 2 leaves it, and 3 or an atom like it attacks. Protons on N, O, S and halogens are free to move, so the names are of the starting forms.", "total_charge": 0, "method": {"search": "A learned potential (OrbMol-v2), with a correction for the solvent that we fitted to DFT, searched at random for the complexes, intermediates and saddles, with protons passing directly or by way of the other molecules. It kept only paths on which the named etchant breaks the named bond, though a water may bind the centre too, and which leave the cluster's other bonds whole. So an attack by another of the molecules, on another bond or on a capping group may be faster. Most of that search ran on a quicker network that we taught to copy the potential, which then refined the lowest. All structures are closed shells, so no path by way of radicals, or of the solid's own electrons and holes, was searched.", "structures_and_vibrations": "B3LYP-D4 in PySCF, in a C-PCM continuum of water with SMD's radii (but at least 2 Å for metals), then converged the lowest candidates, followed each saddle downhill to both its ends by relaxations in short steps, and gave the vibrations, by differences of its forces. Its basis is def2-SVP on H to F, and def2-TZVP on heavier atoms without the main groups' f functions, with diffuse functions on N, chalcogens and halogens. Every structure, vibration and energy here is from DFT or beyond. ", "energies": "Final energies are single points by PySCF, in the def2-TZVPD basis with density fitting, in SMD's continuum of water at 25 °C, with SMD18's radii for Br and I and at least 2 Å for each metal. Elements past Kr have def2's scalar-relativistic core potentials, and there is no other relativity, no spin–orbit coupling and no counterpoise correction. The second continuum is C-PCM, with 1.2 times the van der Waals radii (1.32 Å for H, and at least 2.4 Å for metals) and no surface tensions. The values in a vacuum are on the same structures. There most ions with two or more negative charges don't bind their last electrons, which only the basis holds in. CCSD(T) is a composite estimate of its basis limit in a vacuum, with ωB97M-V's solvation energy added: Hartree–Fock in quadruple zeta, MP2's correlation extrapolated from triple and quadruple zeta (both by PySCF), and Psi4's DLPNO-CCSD(T) less its local MP2 in triple zeta, with its normal cut-offs, but for a tight one on pairs and looser ones on triples. The bases are jun-cc-pV(n+d)Z for H, B to F and Al to Cl, cc-pwCVnZ for the d block, and aug-cc-pwCVnZ less its highest diffuse shell for the heavier p block, with core potentials from Cu on. The d block's outer cores and the heavier p block's d shells are correlated, and other cores are frozen. On 14 small reactions of ours, the local approximation was 0.014 eV (0.6% of their mean size) from canonical CCSD(T) on average, and at most 0.04 eV (3%), and bound every complex a little too weakly.", "charges_and_bond_orders": "Charges, Wiberg's bond orders (both in intrinsic atomic orbitals) and frontier levels are ωB97M-V's in SMD. Atoms are numbered by their lines in that point's own structure, and angles are in degrees.", "free_energies": "A free energy adds to each method's energy the zero-point and thermal terms of a rigid rotor and harmonic oscillator, with Grimme's free-rotor entropy for soft modes, at 1 mol/L. Each state is the lowest arrangement that was found for it, with no symmetry number or entropy of conformers, so values are for one bond. Changes of conformer and of hydrogen bonds, the moves of protons away from an intermediate's centre or within the reactants' and products' complexes, and a metal's uptake of water are all taken to be fast.", "barriers_and_rates": "The barrier is the largest rise in free energy along the path, from the separate reactants, their complex, or any intermediate that is reached before that rise's top. B3LYP-D4, with estimated thermal terms, judges which minima off the path are so reached. But where such a minimum seemed deep enough to raise the barrier, and its way in lay within about 30 kJ/mol of that top, ωB97M-V at 25 °C settles it for all methods. Every method's barrier is along the path that is lowest by ωB97M-V, which needn't be its own lowest. Rates are Eyring's, with no tunnelling or recrossing. The continuum is that of pure water at 25 °C at every temperature, which is a rough stand-in for a hot or concentrated bath, and its own entropy is counted in the energy. Bringing molecules together costs a gas's entropy here, so a barrier from the separate reactants probably grows too fast with temperature, by roughly 15 kJ/mol in 100 K, and these rates give no reliable activation energy."}, "known_errors": "These calculations missed their check against measurements, in every method. On 31 measured rates of molecules in water, ωB97M-V's barriers are 13 kJ/mol (17%) off on average, which is over a hundredfold in rate. It orders 49 of 53 clearly different pairs of molecules' rates rightly, but its differences are about as far off as the measured ones are large. Against 19 etch rates of Si, Ge and their compounds, each taken as one site's barrier, it's 27 kJ/mol (30%) off, and orders only 16 of 21 clear pairs rightly, so it doesn't predict selectivities. Its 22 activation energies are 30 kJ/mol (51%) too low on average. No molecule tested an oxidation, fluoride's attack on Si, or any bond of Si or Ge but Si–O, and nothing tested HfO₂, ZrO₂, a low-k film or any III–V compound but AlN. For Si–O bonds, ωB97M-V's barriers are 13 kJ/mol (19%) too high on average for four methylsiloxanes with H₃O⁺ and OH⁻, but 30 (30%) too low against six etch rates of silica. In our own tests, three new searches in place of the one, with an earlier and less thorough way of following them up, moved 102 barriers by 4 kJ/mol (6%) on average, 13 of them by over 10, and by at most 26. Converging and vibrating the structures again in a triple-zeta basis on every atom moved 21 smaller cases' barriers by 1.2 kJ/mol (1.4%) on average, and by at most 4. The forces leave out the grid's response. Adding it, on a finer grid, moved 34 structures' free energies by 0.3 kJ/mol on average (0.4% of a typical barrier), and by at most 3.", "separate_reactants": {"about": "The zero of every level is the cluster alone at 1 mol/L, and the etchant together with its waters at 1 mol/L, each in the continuum.", "cluster": {"centre": "Si3", "centre's_charge": 1.58, "centre's_neighbours": [{"atoms": "Si3–O6", "group": "O(Si), which leaves", "length_ang": 1.673, "bond_order": 0.7, "charge": -1.01, "hydrogen_bonds_accepted": 0}, {"atoms": "Si3–C2", "group": "CH₂(C)", "length_ang": 1.872, "bond_order": 0.81, "charge": -0.71, "angle_from_the_leaving_atom": 108}, {"atoms": "Si3–C4", "group": "CH₃", "length_ang": 1.865, "bond_order": 0.83, "charge": -0.91, "angle_from_the_leaving_atom": 108}, {"atoms": "Si3–C5", "group": "CH₃", "length_ang": 1.863, "bond_order": 0.84, "charge": -0.91, "angle_from_the_leaving_atom": 106}], "highest_filled_eV": -9.858, "lowest_empty_eV": 1.042}, "etchant_with_its_waters": {"molecules": "HF + 3 H₂O", "highest_filled_eV": -11.694}}, "mechanism": "direct: no adduct of the new group was found to lie on the path", "lowest_path_found": [{"point": "the reactants' complex", "molecules": "Si₂C₄H₁₄O + HF + 3 H₂O", "free_energy_at_25_C_kJ_per_mol": {"ωB97M-V": 26.6, "PBE0-D3(BJ)": 23.5, "r²SCAN-D4": 23.8, "LC-ωPBE-D3(BJ)": 25.7, "ωB97M-V in C-PCM": 31.3}, "energy_without_thermal_terms_by_ωB97M-V_kJ_per_mol": -26.8, "centre": "Si3", "centre's_charge": 1.56, "centre's_neighbours": [{"atoms": "Si3–O6", "group": "O(Si), which leaves", "length_ang": 1.692, "bond_order": 0.67, "charge": -0.99, "hydrogen_bonds_accepted": 1}, {"atoms": "Si3–C2", "group": "CH₂(C)", "length_ang": 1.867, "bond_order": 0.82, "charge": -0.7, "angle_from_the_leaving_atom": 106}, {"atoms": "Si3–C4", "group": "CH₃", "length_ang": 1.864, "bond_order": 0.84, "charge": -0.91, "angle_from_the_leaving_atom": 108}, {"atoms": "Si3–C5", "group": "CH₃", "length_ang": 1.86, "bond_order": 0.85, "charge": -0.9, "angle_from_the_leaving_atom": 107}]}, {"point": "saddle 1", "what": "Between the two ends of its descents, Si3–F8 forms, Si3–O6 breaks, H26 moves from F8 to O11, H28 moves from O9 to O6, H29 moves from O10 to O9 and H32 moves from O11 to O10.", "unstable_mode_per_cm": "452i", "that_mode_mostly_changes": ["O9–H29", "O10–H29"], "free_energy_at_25_C_kJ_per_mol": {"ωB97M-V": 105.2, "PBE0-D3(BJ)": 109.9, "r²SCAN-D4": 99.2, "LC-ωPBE-D3(BJ)": 109.3, "ωB97M-V in C-PCM": 119.5}, "energy_without_thermal_terms_by_ωB97M-V_kJ_per_mol": 45.2, "centre": "Si3", "centre's_charge": 1.52, "centre's_neighbours": [{"atoms": "Si3–O6", "group": "O(Si), which leaves", "length_ang": 1.9, "bond_order": 0.42, "charge": -1.0, "hydrogen_bonds_accepted": 1}, {"atoms": "Si3–C2", "group": "CH₂(C)", "length_ang": 1.889, "bond_order": 0.81, "charge": -0.68, "angle_from_the_leaving_atom": 98}, {"atoms": "Si3–C4", "group": "CH₃", "length_ang": 1.895, "bond_order": 0.83, "charge": -0.87, "angle_from_the_leaving_atom": 88}, {"atoms": "Si3–C5", "group": "CH₃", "length_ang": 1.892, "bond_order": 0.83, "charge": -0.87, "angle_from_the_leaving_atom": 88}, {"atoms": "Si3–F8", "group": "F", "length_ang": 1.898, "bond_order": 0.35, "charge": -0.67, "hydrogen_bonds_accepted": 1, "angle_from_the_leaving_atom": 171}], "other_changing_bonds": [{"atoms": "O6–H28", "length_ang": 1.554, "bond_order": 0.17}, {"atoms": "O9–H28", "length_ang": 1.026, "bond_order": 0.66}, {"atoms": "O9–H29", "length_ang": 1.266, "bond_order": 0.37}, {"atoms": "O10–H29", "length_ang": 1.164, "bond_order": 0.47}, {"atoms": "O10–H32", "length_ang": 1.022, "bond_order": 0.66}, {"atoms": "O11–H32", "length_ang": 1.583, "bond_order": 0.17}]}, {"point": "the products' complex", "molecules": "SiC₄H₁₁F + SiH₄O + 3 H₂O", "free_energy_at_25_C_kJ_per_mol": {"ωB97M-V": 18.0, "PBE0-D3(BJ)": 19.0, "r²SCAN-D4": 18.0, "LC-ωPBE-D3(BJ)": 23.0, "ωB97M-V in C-PCM": 24.7}, "energy_without_thermal_terms_by_ωB97M-V_kJ_per_mol": -37.1, "centre": "Si3", "centre's_charge": 1.63, "centre's_neighbours": [{"atoms": "Si3–O6", "group": "OH(Si), which leaves", "length_ang": 4.619, "bond_order": 0, "charge": -0.91, "hydrogen_bonds_accepted": 1}, {"atoms": "Si3–C2", "group": "CH₂(C)", "length_ang": 1.863, "bond_order": 0.83, "charge": -0.71}, {"atoms": "Si3–C4", "group": "CH₃", "length_ang": 1.856, "bond_order": 0.85, "charge": -0.91}, {"atoms": "Si3–C5", "group": "CH₃", "length_ang": 1.856, "bond_order": 0.85, "charge": -0.92}, {"atoms": "Si3–F8", "group": "F", "length_ang": 1.666, "bond_order": 0.58, "charge": -0.58, "hydrogen_bonds_accepted": 1}]}], "barrier": {"at_25_C_kJ_per_mol": {"ωB97M-V": 105.2, "PBE0-D3(BJ)": 109.9, "r²SCAN-D4": 99.2, "LC-ωPBE-D3(BJ)": 109.3, "ωB97M-V in C-PCM": 119.5}, "range_over_the_methods_kJ_per_mol": 20.3, "that_range_as_percent_of_ωB97M-V's_barrier": 19, "by_ωB97M-V_it_runs": "from the separate reactants to saddle 1", "its_parts_by_ωB97M-V_kJ_per_mol": {"energy_in_a_vacuum": 84.2, "the_continuum": -39.0, "zero_point_energy": 4.3, "thermal_enthalpy": -2.9, "minus_T_times_entropy": 58.6}, "the_same_rise_by_the_structures'_B3LYP-D4_kJ_per_mol": 119.3}, "rates": [{"celsius": 25, "barrier_by_ωB97M-V_kJ_per_mol": 105.2, "log10_of_the_rate_per_second_with_1_mol_per_L_of_etchant": {"ωB97M-V": -5.6, "PBE0-D3(BJ)": -6.5, "r²SCAN-D4": -4.6, "LC-ωPBE-D3(BJ)": -6.4, "ωB97M-V in C-PCM": -8.1}, "log10_of_the_dilute_rate_constant_from_the_separate_reactants_by_ωB97M-V_L_per_mol_s": -5.6}, {"celsius": 80, "barrier_by_ωB97M-V_kJ_per_mol": 116.2, "log10_of_the_rate_per_second_with_1_mol_per_L_of_etchant": {"ωB97M-V": -4.3, "PBE0-D3(BJ)": -5.0, "r²SCAN-D4": -3.4, "LC-ωPBE-D3(BJ)": -4.9, "ωB97M-V in C-PCM": -6.4}}], "another_path": {"mechanism": "associative: the centre takes a new group, and the bond breaks afterwards", "points": ["the reactants' complex", {"point": "saddle 2", "what": "Between the two ends of its descents, Si3–F8 forms, H26 moves from F8 to O11 and H32 moves from O11 to O10.", "unstable_mode_per_cm": "96i", "that_mode_mostly_changes": ["O11–H32", "Si3–F8", "F8–H26", "O10–H32"], "free_energy_at_25_C_kJ_per_mol": {"ωB97M-V": 110.5, "PBE0-D3(BJ)": 116.2, "r²SCAN-D4": 105.9, "LC-ωPBE-D3(BJ)": 114.8, "ωB97M-V in C-PCM": 125.7}, "energy_without_thermal_terms_by_ωB97M-V_kJ_per_mol": 45.7, "centre": "Si3", "centre's_charge": 1.52, "centre's_neighbours": [{"atoms": "Si3–O6", "group": "O(Si), which leaves", "length_ang": 1.824, "bond_order": 0.49, "charge": -1.01, "hydrogen_bonds_accepted": 1}, {"atoms": "Si3–C2", "group": "CH₂(C)", "length_ang": 1.885, "bond_order": 0.82, "charge": -0.68, "angle_from_the_leaving_atom": 99}, {"atoms": "Si3–C4", "group": "CH₃", "length_ang": 1.891, "bond_order": 0.83, "charge": -0.87, "angle_from_the_leaving_atom": 91}, {"atoms": "Si3–C5", "group": "CH₃", "length_ang": 1.889, "bond_order": 0.84, "charge": -0.87, "angle_from_the_leaving_atom": 93}, {"atoms": "Si3–F8", "group": "F", "length_ang": 2.045, "bond_order": 0.27, "charge": -0.68, "hydrogen_bonds_accepted": 1, "angle_from_the_leaving_atom": 171}], "other_changing_bonds": [{"atoms": "F8–H26", "length_ang": 1.504, "bond_order": 0.17}, {"atoms": "O10–H32", "length_ang": 1.099, "bond_order": 0.54}, {"atoms": "O11–H32", "length_ang": 1.365, "bond_order": 0.3}]}, {"point": "intermediate 1", "what": "an adduct", "molecules": "Si₂C₄H₁₄OF⁻ + H₃O⁺ + 2 H₂O", "free_energy_at_25_C_kJ_per_mol": {"ωB97M-V": 108.5, "PBE0-D3(BJ)": 114.5, "r²SCAN-D4": 104.4, "LC-ωPBE-D3(BJ)": 113.3, "ωB97M-V in C-PCM": 124.2}, "energy_without_thermal_terms_by_ωB97M-V_kJ_per_mol": 44.2, "centre": "Si3", "centre's_charge": 1.52, "centre's_neighbours": [{"atoms": "Si3–O6", "group": "O(Si), which leaves", "length_ang": 1.844, "bond_order": 0.47, "charge": -1.01, "hydrogen_bonds_accepted": 1}, {"atoms": "Si3–C2", "group": "CH₂(C)", "length_ang": 1.888, "bond_order": 0.81, "charge": -0.68, "angle_from_the_leaving_atom": 98}, {"atoms": "Si3–C4", "group": "CH₃", "length_ang": 1.893, "bond_order": 0.83, "charge": -0.87, "angle_from_the_leaving_atom": 90}, {"atoms": "Si3–C5", "group": "CH₃", "length_ang": 1.892, "bond_order": 0.83, "charge": -0.87, "angle_from_the_leaving_atom": 93}, {"atoms": "Si3–F8", "group": "F", "length_ang": 1.99, "bond_order": 0.3, "charge": -0.67, "hydrogen_bonds_accepted": 1, "angle_from_the_leaving_atom": 171}]}, {"point": "saddle 3", "what": "Between the two ends of its descents, Si3–O6 breaks, H28 moves from O9 to O11 and H32 moves from O11 to O6.", "unstable_mode_per_cm": "480i", "that_mode_mostly_changes": ["O11–H28", "O9–H28"], "free_energy_at_25_C_kJ_per_mol": {"ωB97M-V": 105.4, "PBE0-D3(BJ)": 110.1, "r²SCAN-D4": 99.4, "LC-ωPBE-D3(BJ)": 109.5, "ωB97M-V in C-PCM": 119.6}, "energy_without_thermal_terms_by_ωB97M-V_kJ_per_mol": 45.3, "note": "By ωB97M-V, with the thermal terms, it lies under a neighbouring minimum, and so is no barrier from that side.", "centre": "Si3", "centre's_charge": 1.52, "centre's_neighbours": [{"atoms": "Si3–O6", "group": "O(Si), which leaves", "length_ang": 1.903, "bond_order": 0.42, "charge": -1.0, "hydrogen_bonds_accepted": 1}, {"atoms": "Si3–C2", "group": "CH₂(C)", "length_ang": 1.89, "bond_order": 0.81, "charge": -0.68, "angle_from_the_leaving_atom": 98}, {"atoms": "Si3–C4", "group": "CH₃", "length_ang": 1.893, "bond_order": 0.83, "charge": -0.87, "angle_from_the_leaving_atom": 88}, {"atoms": "Si3–C5", "group": "CH₃", "length_ang": 1.895, "bond_order": 0.83, "charge": -0.87, "angle_from_the_leaving_atom": 88}, {"atoms": "Si3–F8", "group": "F", "length_ang": 1.896, "bond_order": 0.35, "charge": -0.67, "hydrogen_bonds_accepted": 1, "angle_from_the_leaving_atom": 171}], "other_changing_bonds": [{"atoms": "O6–H32", "length_ang": 1.554, "bond_order": 0.17}, {"atoms": "O9–H28", "length_ang": 1.166, "bond_order": 0.46}, {"atoms": "O11–H28", "length_ang": 1.263, "bond_order": 0.37}, {"atoms": "O11–H32", "length_ang": 1.026, "bond_order": 0.66}]}, "the products' complex"], "barrier_at_25_C_kJ_per_mol": {"ωB97M-V": 110.5, "PBE0-D3(BJ)": 116.2, "r²SCAN-D4": 105.9, "LC-ωPBE-D3(BJ)": 114.8, "ωB97M-V in C-PCM": 125.7}}, "net_reaction": {"about": "That bond's reaction with the neutral reagent, between separate molecules in the continuum with no explicit water, each at 1 mol/L but for water, which is pure. Against eight measured equilibria, ωB97M-V's net reactions are 28 kJ/mol (109%) too favourable for the four in which HF replaces a borate's OH, and 6 (47%) off on average for the rest. Against the NBS tables (Wagman et al., J. Phys. Chem. Ref. Data 11, Suppl. 2, 1982), ωB97M-V in SMD hydrates a lone HF 14 kJ/mol (43%) too weakly, and a water 4 kJ/mol (16%) too strongly, which by itself makes the side with HF too high.", "smiles": "CC[Si](C)(C)O[SiH3] + F >> CC[Si](C)(C)F + O[SiH3]", "free_energy_at_25_C_kJ_per_mol": {"ωB97M-V": -35.5, "PBE0-D3(BJ)": -32.9, "r²SCAN-D4": -38.0, "LC-ωPBE-D3(BJ)": -31.9, "CCSD(T)": -32.9, "ωB97M-V in C-PCM": -32.2}, "energy_without_thermal_terms_by_ωB97M-V_kJ_per_mol": -29.7}, "starts_in_the_search": 9676, "series": ["Si(CH₃)₂R–OSiH₃, in which what changes is the group R on the centre", "Si(C₂H₅)(CH₃)₂–OSiH₃ with each etchant"], "structures_ang": {"the separate cluster": ["C -1.824 -1.480 0.449", "C -1.328 -0.058 0.755", "Si 0.481 0.246 0.380", "C 0.918 2.033 0.685", "C 1.589 -0.900 1.342", "O 0.741 -0.093 -1.238", "Si 0.178 0.217 -2.743", "H -1.691 -1.732 -0.616", "H -2.895 -1.600 0.682", "H -1.273 -2.235 1.033", "H -1.922 0.684 0.191", "H -1.488 0.182 1.823", "H 0.768 2.293 1.746", "H 1.971 2.233 0.429", "H 0.285 2.703 0.079", "H 1.465 -0.734 2.426", "H 1.354 -1.956 1.130", "H 2.649 -0.728 1.091", "H 0.632 -0.861 -3.654", "H -1.307 0.268 -2.753", "H 0.697 1.518 -3.236"], "the reactants' complex": ["C 1.915 -1.149 -0.340", "C 1.362 0.282 -0.399", "Si -0.205 0.471 -1.397", "C 0.036 -0.018 -3.179", "C -0.912 2.184 -1.241", "O -1.333 -0.594 -0.720", "Si -2.183 -1.922 -1.211", "F -0.946 2.077 2.589", "O 1.632 1.365 3.320", "O 0.755 -1.248 3.090", "O -1.479 -0.186 2.016", "H 2.174 -1.527 -1.342", "H 1.177 -1.847 0.089", "H 2.825 -1.210 0.280", "H 2.114 0.970 -0.827", "H 1.161 0.656 0.620", "H -0.909 0.045 -3.744", "H 0.426 -1.044 -3.271", "H 0.761 0.662 -3.659", "H -1.105 2.437 -0.186", "H -0.207 2.929 -1.646", "H -1.860 2.273 -1.797", "H -3.136 -1.558 -2.289", "H -1.263 -2.972 -1.714", "H -2.927 -2.430 -0.036", "H -1.205 1.106 2.312", "H 0.771 1.754 3.056", "H 2.238 1.599 2.600", "H 1.193 -0.366 3.176", "H 1.284 -1.731 2.437", "H -0.694 -0.686 2.372", "H -1.460 -0.322 1.040"], "saddle 1": ["C 1.062 1.326 2.910", "C 1.470 0.166 1.989", "Si 0.603 0.151 0.310", "C -0.849 1.349 0.098", "C 1.388 -1.000 -0.970", "O -0.663 -1.215 0.687", "Si -1.275 -1.870 2.043", "F 1.732 1.532 -0.340", "O -1.952 -1.449 -1.535", "O -1.207 0.089 -3.259", "O 0.786 1.699 -2.807", "H -0.009 1.281 3.167", "H 1.239 2.303 2.430", "H 1.626 1.319 3.858", "H 2.555 0.217 1.791", "H 1.313 -0.795 2.509", "H -1.530 1.250 0.958", "H -0.535 2.399 0.021", "H -1.440 1.106 -0.799", "H 1.502 -2.006 -0.535", "H 2.377 -0.646 -1.299", "H 0.757 -1.109 -1.864", "H -2.526 -2.607 1.710", "H -1.608 -0.843 3.070", "H -0.338 -2.839 2.678", "H 1.180 1.701 -1.894", "H -1.823 -2.358 -1.853", "H -1.448 -1.383 -0.643", "H -1.521 -0.647 -2.414", "H -0.935 -0.429 -4.036", "H 0.490 2.609 -2.961", "H -0.422 0.699 -3.020"], "the products' complex": ["C -2.000 1.002 -0.444", "C -0.519 1.213 -0.093", "Si -0.090 1.021 1.710", "C 1.722 1.239 2.045", "C -1.160 2.043 2.830", "O 1.610 -1.606 -1.687", "Si 3.007 -0.750 -1.475", "F -0.430 -0.564 2.091", "O -2.065 -2.639 -1.437", "O 0.116 -2.628 0.236", "O -0.637 -1.052 -3.185", "H -2.647 1.726 0.077", "H -2.179 1.117 -1.525", "H -2.341 -0.007 -0.161", "H -0.192 2.226 -0.393", "H 0.114 0.516 -0.667", "H 1.946 1.094 3.114", "H 2.326 0.524 1.464", "H 2.039 2.258 1.765", "H -2.228 1.825 2.676", "H -0.999 3.115 2.624", "H -0.914 1.860 3.889", "H 3.816 -0.919 -2.705", "H 3.757 -1.256 -0.298", "H 2.729 0.695 -1.278", "H -0.882 -0.123 -3.054", "H -0.724 -2.672 -0.286", "H -1.648 -2.037 -2.103", "H 1.102 -1.967 -0.898", "H -0.059 -1.970 0.934", "H 0.221 -1.157 -2.709", "H -2.793 -2.124 -1.057"], "saddle 2": ["C 0.777 1.447 2.871", "C 1.550 0.583 1.862", "Si 0.593 0.158 0.295", "C -1.030 1.093 0.029", "C 1.578 -0.842 -0.969", "O -0.299 -1.316 0.894", "Si -0.972 -1.861 2.270", "F 1.442 1.753 -0.663", "O -1.476 -1.985 -1.460", "O -1.084 -0.275 -3.324", "O 0.369 1.675 -2.945", "H 1.369 1.651 3.779", "H -0.158 0.963 3.198", "H 0.496 2.419 2.435", "H 2.483 1.093 1.574", "H 1.856 -0.365 2.342", "H -1.699 0.913 0.885", "H -0.891 2.176 -0.084", "H -1.555 0.724 -0.866", "H 1.203 -0.712 -1.995", "H 1.559 -1.917 -0.738", "H 2.626 -0.504 -0.967", "H -1.585 -3.193 2.015", "H -2.044 -0.959 2.778", "H 0.030 -2.016 3.360", "H 0.808 1.737 -2.027", "H -1.112 -2.838 -1.741", "H -1.061 -1.800 -0.573", "H -1.969 0.055 -3.559", "H -1.202 -0.932 -2.531", "H -0.158 2.483 -3.045", "H -0.443 0.590 -3.100"], "intermediate 1": ["C -0.677 0.103 -3.287", "C -1.483 0.126 -1.979", "Si -0.452 -0.180 -0.428", "C 1.277 -0.899 -0.707", "C -1.405 -0.005 1.198", "O 0.283 1.504 -0.275", "Si -0.192 3.018 -0.632", "F -1.050 -2.076 -0.348", "O 1.529 -1.259 2.906", "O 0.216 -2.979 1.683", "O 1.728 1.092 1.961", "H -1.308 0.320 -4.166", "H -0.209 -0.881 -3.453", "H 0.135 0.849 -3.275", "H -1.991 1.103 -1.874", "H -2.291 -0.623 -2.024", "H 1.248 -1.899 -1.162", "H 1.838 -0.979 0.236", "H 1.852 -0.230 -1.365", "H -2.389 -0.493 1.117", "H -1.560 1.050 1.468", "H -0.875 -0.487 2.034", "H -0.135 3.293 -2.094", "H -1.585 3.301 -0.184", "H 0.709 3.985 0.052", "H 0.819 -3.670 1.369", "H 1.117 -1.179 3.784", "H 1.561 -0.304 2.484", "H -0.291 -2.661 0.869", "H 0.952 -1.965 2.335", "H 1.417 1.727 2.624", "H 1.209 1.297 1.132"], "saddle 3": ["C -2.605 0.395 -2.078", "C -1.081 0.260 -2.217", "Si -0.186 -0.252 -0.634", "C 1.598 -0.828 -0.895", "C -1.201 -0.216 0.965", "O 0.506 1.460 -0.171", "Si 0.102 2.990 -0.544", "F -0.740 -2.053 -0.845", "O 1.810 -1.345 2.647", "O 0.446 -3.090 1.282", "O 1.875 0.983 1.962", "H -3.086 0.653 -3.036", "H -2.877 1.180 -1.353", "H -3.062 -0.544 -1.724", "H -0.848 -0.505 -2.979", "H -0.658 1.201 -2.609", "H 1.661 -1.831 -1.340", "H 2.176 -0.837 0.041", "H 2.102 -0.115 -1.569", "H -1.979 -0.993 0.993", "H -1.684 0.767 1.076", "H -0.556 -0.353 1.847", "H 0.601 3.398 -1.888", "H -1.372 3.207 -0.539", "H 0.704 3.913 0.458", "H 1.044 -3.795 0.988", "H 1.435 -1.390 3.543", "H 1.798 -0.233 2.296", "H -0.014 -2.773 0.459", "H 1.261 -1.983 2.067", "H 1.504 1.525 2.677", "H 1.330 1.202 1.121"]}, "run_times": ["search by a learned potential (OrbMol-v2) plus a model of solvation (32 atoms): 1,245 s on 32 vCPUs (Intel Xeon).", "convergence of saddles, with the descents to their ends, by B3LYP-D4 in C-PCM water, in PySCF, 3 runs (32 atoms): 780 to 1,523 s each on 8 vCPUs (Intel Xeon).", "relaxation of the lowest candidates by B3LYP-D4 in C-PCM water, in PySCF, 4 runs (32 atoms): 104 to 517 s each on 8 vCPUs (AMD EPYC, Intel Xeon).", "vibrations by B3LYP-D4 in C-PCM water, in PySCF, 6 runs (32 atoms): 567 to 689 s each on 32 vCPUs (AMD EPYC, Intel Xeon).", "def2-TZVPD single points in PySCF, in four functionals in SMD water, and in ωB97M-V also in C-PCM and a vacuum, 12 runs (2 to 32 atoms): 11 to 1,281 s each on 4 vCPUs (AMD EPYC, Intel Xeon).", "search by a learned potential (OrbMol-v2) plus a model of solvation, 3 runs (11 to 21 atoms): 18 to 370 s each on 16 vCPUs (AMD EPYC, Intel Xeon).", "relaxation of the lowest candidates by B3LYP-D4 in C-PCM water, in PySCF, 5 runs (2 to 21 atoms): 12 to 348 s each on 4 vCPUs (AMD EPYC).", "vibrations by B3LYP-D4 in C-PCM water, in PySCF, 2 runs (17 to 21 atoms): 133 to 337 s each on 16 vCPUs (AMD EPYC).", "vibrations by B3LYP-D4 in C-PCM water, in PySCF, 3 runs (2 to 11 atoms): 7 to 113 s each on 4 vCPUs (AMD EPYC).", "search by a learned potential (OrbMol-v2) plus a model of solvation, 2 runs (2 to 6 atoms): 11 to 18 s each on 4 vCPUs (AMD EPYC)."]}